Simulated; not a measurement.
{"formula": "Sc2ZrSn", "space_group": "P4/mmm", "property": "magnetic moments under pressure", "method": {"name": "r²SCAN, from cells of slightly less and more volume with the shape and atoms relaxed, at 0 K", "program": "dft", "known_error": "In our tests of r²SCAN on three strongly magnetic metals, the net moment's fall with pressure was within 12% of the measured one in two of them, but three times too small in YFe₂, and in 29 crystals whose d ln m/d ln V was 1 or more, another meta-GGA found no magnetic order in half, and typically differed by a factor of two in the rest."}, "notes": ["The values leave out spin–orbit coupling.", "The remaining notes are on the crystal's structure and ground state.", "r²SCAN can give a metal moments that are too large, or that the real one lacks, and can choose the wrong order."], "values": {"log_moment_slope_with_log_volume": 1.9, "hydrostatic_bulk_modulus_GPa": 77.6}, "structure": {"cell": {"a": 4.513, "c": 4.471}, "sites": [["Sc", "2e", 0, 0.5, 0.5], ["Zr", "1a", 0, 0, 0], ["Sn", "1c", 0.5, 0.5, 0]], "relaxed_in": "r²SCAN", "starting_structure": "a calculated one from the Alexandria database"}, "ground_state": {"method": "r²SCAN", "program": "dft", "energy_above_hull_meV_per_atom": 86, "magnetic_order": "ferromagnetic"}, "notes_on_the_results": {"notes": ["With 2% less and more volume (steps of 0.02 in ln V), and the shape and atoms relaxed, in the same magnetic order, the pressure changes by +1.61 and −1.50 GPa, which is a bulk modulus of 77.6 GPa. Each 1% of volume changes a by 0.36% and c by 0.29%.", "The integral of the spin density's size, which is 0.61 μB per atom, changes by −3.85% when squeezed and by +3.74% when stretched, so d ln m/d ln V is 1.90. The net moment changes by −0.085 and +0.082 μB per formula unit."]}, "run_times": {"this_property": ["r²SCAN relaxation in a fixed cell, 7 runs (4 atoms, 2,304 k-points, spin-polarised, 1 step): 7 to 13 s each on 16 vCPUs, summing to 67 s."]}}